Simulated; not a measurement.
{"formula": "Ti2MnCu", "space_group": "P4/mmm", "property": "optical response and colour of a metal", "method": {"name": "r²SCAN", "program": "dft", "known_error": "In our tests on 21 metals, its reflectance near 633 nm missed the measured one by 4 percentage points in the median, but by 19 to 28 in copper, TiN and AuAl₂, and in an earlier test by 38 in VN."}, "notes": ["The spectrum is that of independent particles, without local fields or spin–orbit coupling. The free electrons' damping isn't calculated, but taken as 0.1 eV. The transitions between bands are smeared by 0.1 eV, and their lifetimes, which would smooth peaks and dips, are left out.", "A reflectance is a flat surface's at normal incidence, and the colour is that of its mirror reflection in daylight. They and ε are means over polarisations. The film is free-standing and has that mean ε, and the sunlight is AM1.5G. The sphere is far smaller than the wavelength, and a value for a range is a mean over photon energy.", "r²SCAN puts the filled d bands of Cu too high, so any transitions from them begin too low, in a true metal by some tenths of an eV.", "The lowest plasmon is taken as the first energy at which ε₁ rises through zero with an ε₂ under 2, or under 5 if that zero is sharp. The strongest peak of energy loss can lie far higher. Over 8 eV ε₁ often grazes zero, so the plasmon can be many eV wide, and another zero could have counted. Its energy hasn't been tested against measurement."], "caution": "The crystal's structure or ground state is in some doubt; see the notes after the results.", "structure": {"cell": {"a": 3.023, "c": 5.959}, "sites": [["Ti", "2g", 0, 0, 0.2349], ["Mn", "1c", 0.5, 0.5, 0], ["Cu", "1d", 0.5, 0.5, 0.5]], "relaxed_in": "r²SCAN", "starting_structure": "a calculated one from the Open Quantum Materials Database"}, "values": {"unscreened_plasma_energy_of_free_electrons_eV": 4.47, "least_unscreened_plasma_energy_over_polarisations_eV": 4.24, "polarisation_of_plasmon_and_onset": "along c", "lowest_plasmon_eV": 15.32, "interband_onset_eV": null, "reflectance_percent": {"450 nm": 57, "550 nm": 51, "633 nm": 51, "650 nm": 52}, "permittivity_at_633_nm": {"ε1": 8.6, "ε2": 22}, "interband_ε2": {"0.5 eV": 33, "0.75 eV": 21, "1 eV": 21, "1.25 eV": 20, "1.5 eV": 21, "2 eV": 22, "3 eV": 25, "5 eV": 12}, "colour_CIELAB": {"L*": 77, "a*": 2, "b*": -4, "C*": 5}, "sunlight_absorbed_by_an_opaque_piece_percent": 45, "daylight_through_a_10_nm_film_percent": 19, "width_of_hyperbolic_range_eV": 0.0, "absorption_of_a_small_sphere_in_water_um2_per_um3": {"400 to 700 nm": 9.0, "700 to 1350 nm": 5.1}, "mean_interband_ε2_from_800_to_2500_nm": 22}, "ground_state": {"method": "r²SCAN", "program": "dft", "energy_above_hull_meV_per_atom": 15, "magnetic_order": "none"}, "notes_on_the_results": {"notes": ["The free electrons' plasma energy is 4.47 eV (4.2 across c and 4.9 along c). The plasmon is given for light polarised along c, where the crystal conducts best. That polarisation's ε₁ first rises through zero at 1.32 eV, but with an ε₂ of 13 that is too damped to count as a plasmon. The lowest zero that is sharp, or has little loss, is the plasmon at 15.32 eV.", "Up to 8 eV, the mean ε₂ of the transitions between bands has a local peak of 28 at 2.7 eV. For light polarised along c, the ε₂ of the transitions between bands is already over 1 at 0.3 eV, the lowest energy that is looked at, so no onset is given. A clear window, in which it stays under 1 just above the plasmon, is looked for only where the plasmon lies under 5 eV.", "At 633 nm, depending on the polarisation, it reflects 53% across c and 47% along c, a contrast of 7 points by the unrounded values.", "Between 0.5 and 5 eV, a small sphere of it in water absorbs with its most prominent peak at 4.72 eV, where its cross-section for each volume is 51 μm² per μm³ and ε is −3.6 + 9.0i for the polarisation that absorbs most. The sphere's plasmon needs ε₁ near −3.5 and a small ε₂.", "From 0.82 eV to 1.32 eV, ε₁ is negative for one polarisation and positive for another, and that is the widest of several such stretches. But to count as hyperbolic it has to be larger in size than ε₂ in both, and no such range is 0.05 eV wide. Within that stretch it comes nearest at 1.04 eV, where ε is 11 + 26i across c and −11 + 20i along c.", "The remaining notes are on the crystal's structure and ground state.", "Learned potentials relaxed some other structures of this formula and put them higher, and DFT didn't calculate them, so one may still be lower."]}, "run_times": {"this_property": ["r²SCAN single point with independent-particle optics (4 atoms, 980 k-points, 245-point k-mesh for the optics, 63 bands, k·p interpolation between the k-points): 28 s on 4 vCPUs (AMD EPYC)."]}}